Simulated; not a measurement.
{"formula": "Mg2NbVO6", "space_group": "R3", "property": "refractive index and optical absorption", "method": {"name": "r²SCAN+U by independent particles, moved to HSE06's gap, without excitons, local fields, phonons or spin–orbit coupling", "program": "dft", "known_error": "We have no test on magnets, and in our tests on 54 other crystals with direct gaps over 1.2 eV, it missed the refractive index measured below the gap by 3% on average."}, "notes": ["In a magnet one shift for all transitions is crude, and those within an ion's own shell, which colour many such crystals, are missing.", "The onsets share the error of HSE06's gap. In our tests on seven magnetic oxides of Ti or V, HSE06's gap was 0.9 to 2.2 eV wider than the measured one.", "The remaining notes are on the crystal's structure and ground state.", "In our tests on oxides, the gap in r²SCAN with a U missed measured ones by 0.5 eV on average, and was about as often too wide as too narrow.", "r²SCAN+U can choose the wrong magnetic order, or give one to a crystal that really has none."], "caution": "Some of these results are doubtful; see the notes after them.", "structure": {"cell": {"a": 5.138, "c": 13.877}, "sites": [["Mg", "3a", 0, 0, 0], ["Mg", "3a", 0, 0, 0.4945], ["Nb", "3a", 0, 0, 0.2069], ["V", "3a", 0, 0, 0.7071], ["O", "9b", 0.0396, 0.3485, 0.2728], ["O", "9b", 0.042, 0.6856, 0.7743]], "relaxed_in": "r²SCAN+U (U = 1 eV on V)", "starting_structure": "a calculated one from the Alexandria database"}, "values": {"refractive_index_at_long_wavelengths": 2.09, "electronic_permittivity": 4.35, "refractive_index_at_589_nm": 2.16, "refractive_index_at_589_nm_by_polarisation": {"across c": 2.17, "along c": 2.14}, "birefringence_at_long_wavelengths": 0.025, "birefringence_at_589_nm": 0.025, "abbe_number": 17, "onset_of_direct_absorption_at_1_per_μm_eV": 2.97, "onset_above_band_gap_eV": 0.13, "onset_of_direct_absorption_at_10_per_μm_eV": 3.69, "direct_absorption_at_589_nm_per_μm": 0, "efficiency_of_an_ideal_solar_cell_0.5_μm_thick_by_direct_absorption_percent": 4.1}, "ground_state": {"method": "r²SCAN+U", "program": "dft", "energy_above_hull_meV_per_atom": 39, "magnetic_order": "antiferromagnetic"}, "notes_on_the_results": {"notes": ["Every transition is moved up by 1.41 eV, which makes the least direct gap 2.95 eV, as in HSE06. The band gap in HSE06 is 2.83 eV, and without phonons nothing is absorbed between the two.", "The transition across r²SCAN+U's least direct gap is weak: its Kane energy 2|p|²/m is 0.01 eV, as a mean over polarisations (0.02 across c and 0.01 along c). No transition at that point up to 3.0 eV higher has a mean Kane energy of 1 eV.", "The polarisations' onsets lie close together: their spread, from where one reaches 1 per μm to where all do, is 0.04 eV.", "Up to 10 eV, the mean ε₂, smoothed, has 5 peaks, of which the lowest in energy and the most prominent are 0.56 at 3.1 eV, 2.0 at 4.1 eV, 5.6 at 6.9 eV and 4.7 at 8.1 eV.", "Sunlight (AM1.5G) offers 2.8 mA/cm² above the band gap of 2.83 eV, of which a film 500 nm thick on a mirror, with no reflection at its front, absorbs 1.8 by direct transitions. With only the radiative loss of a perfect absorber with that gap, a film's efficiency would be 4.1%.", "The order of its spins splits polarisations that the given structure makes alike, so the spread of the onsets is unsure, and the birefringence may owe something to that order."]}, "run_times": {"this_property": ["HSE06 single point with band energies (20 atoms, 32 k-points, bands at 5 k-points, spin-polarised): 1.7 min on 16 vCPUs (AMD EPYC).", "r²SCAN+U single point with independent-particle optics, 2 runs (20 atoms, 216 k-points, spin-polarised): 1.7 min (1 k-point for the optics, 47 empty bands) and 89 min (71 empty bands) on 16 vCPUs (AMD EPYC).", "Together these used 25 vCPU-hours."]}}